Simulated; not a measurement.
{"material": "amorphous La₀.₆Y₀.₄O₁.₅ on GaN", "family": "amorphous insulators on GaN and silicon carbide", "design": {"channel": "GaN", "host": "La", "guest": "Y", "share": 0.4, "nitrogen": 0}, "what": "one cell of amorphous La₀.₆Y₀.₄O₁.₅", "formula": "La23Y15O57", "method": "Quenched from the melt with the learned potential PET-MAD, which also gave the vibrations, and relaxed with its cell in r²SCAN (our DFT code). The gap with vibrations is from one snapshot, so its difference from the gap at rest is noisy. A gap is at Γ. It passes over one filled level for every 20 anions, and up to as many empty ones that are spread over fewer than ten atoms. The optical permittivity is from r²SCAN in VASP.", "check_against_measurements": {"summary": "Barriers for holes were compared with 18 photoemission values from three groups, mostly of simple oxides on GaN. A change of insulator within one group's values was 0.63 eV off, against 1.03 eV for predicting no change, but among the metal oxides alone it was hardly better than predicting no change. Barriers for electrons failed the same check (1.6 eV off, no better than no change), and oxynitrides, the interface's own dipole and the other properties are unchecked.", "properties": {"barrier for holes": {"bar": "missed, with an error in a change of 0.63 eV, where 0.5 was allowed and predicting no change gives 1.03", "least_change_taken_as_resolved": "0.65 eV"}}, "failed": {"barrier for electrons": "an error in a change of 1.63 eV, against a bar of 0.50 and 1.60 for predicting no change"}}, "known_limit": "Against 12 measured cases on GaN and SiC, ten of this method's conduction edges were within about 0.8 eV, as often high as low. MgO's was about 3 eV too low, and that of an oxide of Al and Ti 1.5 eV too high. So a change in the barrier for electrons between insulators was no better than predicting none.", "caveats": ["By our own rule, a cell is partly crystallised if its cations' strongest Bragg peak is over half a perfect crystal's. Glassy ones have 0.15 to 0.4 of it, and some lie between.", "The hybrid's gaps of these glasses can miss those of real films by about 2 eV either way. Silica's is 9.9 eV against a measured 8.9 (Afanas'ev and Stesmans, 2000), and MgO's barriers on GaN are 2.3 eV for holes and 0.1 for electrons, against a measured 1.2 and 2.8 (Supardan and colleagues, 2019)."], "quench_ps": 13.8, "partly_crystallised": false, "density_g_cm3": 5.865, "optical_permittivity_zz": 4.225, "gap_ev": {"r2scan": 3.695, "hse06": 4.709, "dielectric_dependent_pbe0": 5.335, "dielectric_dependent_pbe0_with_vibrations": 4.728}, "cations": {"La": {"anions_around": 6.609, "median_bond_angstrom": 2.471}, "Y": {"anions_around": 6.133, "median_bond_angstrom": 2.297}}, "largest_force_left_ev_angstrom": 0.073, "structure_from_learned_potential": {"lattice_angstrom": [[11.7, 0.0, 0.0], [0.0, 11.7, 0.0], [0.0, 0.0, 11.7]], "sites_fractional": [["O", 0.0392, 0.0005, 0.838], ["La", 0.6222, 0.5342, 0.3818], ["Y", 0.914, 0.988, 0.9874], ["O", 0.5107, 0.394, 0.4929], ["Y", 0.2602, 0.6091, 0.8964], ["Y", 0.4459, 0.9829, 0.1947], ["O", 0.014, 0.376, 0.7489], ["O", 0.9117, 0.3993, 0.2689], ["La", 0.0514, 0.8348, 0.7345], ["O", 0.4476, 0.6129, 0.3886], ["La", 0.5836, 0.5012, 0.9513], ["La", 0.2279, 0.7939, 0.4443], ["La", 0.4968, 0.1819, 0.4789], ["O", 0.1496, 0.3645, 0.5193], ["O", 0.7715, 0.603, 0.979], ["La", 0.9463, 0.3608, 0.4577], ["O", 0.1584, 0.1923, 0.75], ["La", 0.9644, 0.2688, 0.1204], ["Y", 0.8292, 0.6328, 0.5502], ["O", 0.5255, 0.3125, 0.9552], ["O", 0.5792, 0.2392, 0.6637], ["O", 0.8307, 0.8874, 0.1426], ["O", 0.3804, 0.9902, 0.8637], ["O", 0.086, 0.9871, 0.0901], ["La", 0.3577, 0.3076, 0.104], ["O", 0.9873, 0.544, 0.5203], ["Y", 0.6548, 0.4098, 0.6468], ["Y", 0.9015, 0.7865, 0.289], ["La", 0.6056, 0.8488, 0.4462], ["O", 0.028, 0.1418, 0.4068], ["O", 0.3224, 0.1138, 0.1295], ["Y", 0.1831, 0.8395, 0.1621], ["O", 0.263, 0.4541, 0.7744], ["La", 0.3225, 0.4455, 0.4261], ["La", 0.9736, 0.6706, 0.9737], ["O", 0.6007, 0.0014, 0.5927], ["La", 0.8616, 0.4422, 0.8514], ["O", 0.4121, 0.8257, 0.5242], ["O", 0.0254, 0.2102, 0.9482], ["La", 0.6874, 0.7546, 0.1082], ["O", 0.333, 0.4668, 0.233], ["O", 0.7813, 0.0776, 0.8634], ["O", 0.8877, 0.8043, 0.6238], ["O", 0.0541, 0.866, 0.3467], ["Y", 0.1239, 0.5093, 0.6471], ["La", 0.4082, 0.2993, 0.775], ["O", 0.7669, 0.3588, 0.0292], ["O", 0.5367, 0.7983, 0.7415], ["O", 0.6293, 0.663, 0.5512], ["O", 0.8302, 0.1278, 0.0975], ["O", 0.1532, 0.2948, 0.1809], ["Y", 0.9595, 0.982, 0.4869], ["O", 0.7694, 0.5684, 0.727], ["Y", 0.8119, 0.5018, 0.1474], ["La", 0.2132, 0.0687, 0.9365], ["O", 0.2852, 0.937, 0.3002], ["O", 0.8939, 0.8244, 0.8858], ["O", 0.3579, 0.8447, 0.0897], ["O", 0.3695, 0.145, 0.6251], ["O", 0.594, 0.0779, 0.1072], ["O", 0.3154, 0.7506, 0.7865], ["O", 0.5565, 0.0393, 0.3477], ["O", 0.1575, 0.6916, 0.0396], ["La", 0.7252, 0.7694, 0.7811], ["La", 0.4177, 0.9544, 0.6748], ["O", 0.9378, 0.6449, 0.1693], ["La", 0.4409, 0.6509, 0.6364], ["La", 0.1855, 0.1692, 0.5617], ["La", 0.4116, 0.6592, 0.1994], ["O", 0.1285, 0.9409, 0.577], ["La", 0.1357, 0.5165, 0.1734], ["O", 0.8045, 0.9264, 0.3901], ["O", 0.7744, 0.6748, 0.3665], ["O", 0.6268, 0.554, 0.1709], ["Y", 0.6824, 0.1912, 0.9864], ["O", 0.0791, 0.6316, 0.8014], ["O", 0.2559, 0.6068, 0.5488], ["Y", 0.4424, 0.8194, 0.9169], ["O", 0.9944, 0.4556, 0.0177], ["O", 0.2224, 0.6848, 0.2704], ["O", 0.2918, 0.2491, 0.9294], ["Y", 0.7181, 0.1151, 0.6898], ["O", 0.5208, 0.4789, 0.7605], ["O", 0.6276, 0.8206, 0.9489], ["La", 0.7325, 0.0438, 0.2442], ["O", 0.439, 0.6307, 0.9856], ["O", 0.2396, 0.4619, 0.0172], ["La", 0.1833, 0.1135, 0.2739], ["O", 0.767, 0.4428, 0.5003], ["O", 0.7791, 0.2957, 0.7572], ["Y", 0.142, 0.3549, 0.8919], ["O", 0.8895, 0.1075, 0.6137], ["O", 0.5562, 0.8195, 0.2425], ["Y", 0.9718, 0.1737, 0.772], ["O", 0.3172, 0.2185, 0.3968]]}, "structure_after_r2scan": {"lattice_angstrom": [[11.324, -0.227, -0.156], [-0.227, 11.121, 0.046], [-0.156, 0.046, 12.238]], "sites_fractional": [["O", 0.044, 0.0005, 0.8674], ["La", 0.6066, 0.4982, 0.3684], ["Y", 0.8952, 0.9691, 0.9831], ["O", 0.4759, 0.3984, 0.4946], ["Y", 0.2467, 0.6755, 0.8831], ["Y", 0.4402, 0.0067, 0.2143], ["O", 0.0358, 0.3841, 0.7628], ["O", 0.8048, 0.3172, 0.2559], ["La", 0.0315, 0.8611, 0.7282], ["O", 0.4708, 0.641, 0.3712], ["La", 0.5308, 0.5332, 0.9177], ["La", 0.2248, 0.7859, 0.4377], ["La", 0.4766, 0.1797, 0.4848], ["O", 0.1217, 0.351, 0.534], ["O", 0.7391, 0.5845, 0.9756], ["La", 0.9469, 0.3571, 0.4092], ["O", 0.1915, 0.1966, 0.7675], ["La", 0.9638, 0.2468, 0.1093], ["Y", 0.8298, 0.6204, 0.5325], ["O", 0.5597, 0.3226, 0.952], ["O", 0.5986, 0.2082, 0.638], ["O", 0.8931, 0.8154, 0.1077], ["O", 0.5123, 0.0671, 0.8561], ["O", 0.0809, 0.0276, 0.1115], ["La", 0.4258, 0.3148, 0.1077], ["O", 0.9976, 0.5603, 0.4886], ["Y", 0.6742, 0.3935, 0.6392], ["Y", 0.9027, 0.7457, 0.2779], ["La", 0.5979, 0.819, 0.4257], ["O", 0.9726, 0.1367, 0.3963], ["O", 0.3133, 0.1551, 0.1703], ["Y", 0.1656, 0.8543, 0.1638], ["O", 0.2732, 0.5195, 0.7648], ["La", 0.2741, 0.4243, 0.4087], ["La", 0.9504, 0.6715, 0.9761], ["O", 0.6365, 0.9268, 0.6477], ["La", 0.8656, 0.4333, 0.85], ["O", 0.4092, 0.812, 0.5359], ["O", 0.0634, 0.2289, 0.9564], ["La", 0.6778, 0.7677, 0.105], ["O", 0.3355, 0.4505, 0.2316], ["O", 0.8089, 0.0943, 0.868], ["O", 0.8769, 0.8032, 0.5943], ["O", 0.046, 0.8593, 0.3381], ["Y", 0.1126, 0.5143, 0.6415], ["La", 0.4358, 0.2439, 0.7879], ["O", 0.806, 0.3224, 0.0106], ["O", 0.5062, 0.7283, 0.7867], ["O", 0.6302, 0.6479, 0.5632], ["O", 0.8196, 0.0919, 0.1068], ["O", 0.0896, 0.3421, 0.2624], ["Y", 0.943, 0.9567, 0.4754], ["O", 0.7958, 0.5544, 0.7074], ["Y", 0.763, 0.458, 0.1286], ["La", 0.2142, 0.0747, 0.9633], ["O", 0.281, 0.9406, 0.3024], ["O", 0.8682, 0.817, 0.8581], ["O", 0.3385, 0.9156, 0.0726], ["O", 0.3675, 0.1126, 0.6296], ["O", 0.5714, 0.1487, 0.1466], ["O", 0.299, 0.8641, 0.8346], ["O", 0.5607, 0.043, 0.3699], ["O", 0.1424, 0.7216, 0.0316], ["La", 0.7102, 0.7545, 0.7369], ["La", 0.4288, 0.9239, 0.6862], ["O", 0.9214, 0.5763, 0.1751], ["La", 0.436, 0.5969, 0.6222], ["La", 0.1691, 0.1522, 0.586], ["La", 0.4097, 0.6537, 0.1906], ["O", 0.1278, 0.9302, 0.5572], ["La", 0.141, 0.5184, 0.1498], ["O", 0.7963, 0.9118, 0.3537], ["O", 0.7504, 0.6607, 0.3598], ["O", 0.5847, 0.5118, 0.1675], ["Y", 0.6668, 0.1527, 0.9871], ["O", 0.0782, 0.6684, 0.7907], ["O", 0.2528, 0.5895, 0.53], ["Y", 0.4676, 0.8852, 0.9428], ["O", 0.0384, 0.4721, 0.9859], ["O", 0.2099, 0.684, 0.257], ["O", 0.3206, 0.2603, 0.9487], ["Y", 0.7367, 0.092, 0.7007], ["O", 0.5292, 0.4466, 0.7429], ["O", 0.6558, 0.9257, 0.9996], ["La", 0.7395, 0.1015, 0.2758], ["O", 0.4975, 0.7107, 0.018], ["O", 0.306, 0.5187, 0.0013], ["La", 0.1602, 0.1171, 0.2903], ["O", 0.7626, 0.4252, 0.4852], ["O", 0.8061, 0.2859, 0.7318], ["Y", 0.1835, 0.3833, 0.8871], ["O", 0.9293, 0.0676, 0.644], ["O", 0.5441, 0.8336, 0.2297], ["Y", 0.9863, 0.1809, 0.7914], ["O", 0.283, 0.2092, 0.4247]]}, "run_times": ["r²SCAN and HSE06 on the channel's crystal in our DFT code (4 atoms): 11 s on 16 vCPUs (Intel Xeon).", "melt, quench and vibrations of the glass with PET-MAD, 6 runs (95 atoms): 1,026 to 1,241 s each on 4 vCPUs (AMD EPYC, Intel Xeon).", "r²SCAN relaxation of the glass in our DFT code, 6 runs (95 atoms): 117 to 526 s each on 16 vCPUs (AMD EPYC).", "levels of the glass in our DFT code, once with HSE06 and twice with dielectric-dependent PBE0, 6 runs (95 atoms): 269 to 451 s each on 16 vCPUs (AMD EPYC).", "melt and quench of the insulator on the channel with PET-MAD, 10 runs (277 atoms): 645 to 2,089 s each on 16 vCPUs (AMD EPYC, Intel Xeon).", "r²SCAN relaxation of the stack in our DFT code, 10 runs (367 atoms): 422 to 1,436 s each on 16 vCPUs (AMD EPYC, Intel Xeon)."]}